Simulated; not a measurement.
{"series": "A free film of HfO2 with faces that come from the fluorite cube's {100}, 6 layers of cations thick, at its crystal's own lattice, with 1 × (3 O replaced by 2 N) on each face of the cell", "what_changes": "the phase and its face", "about": "These values are gathered from the members' own records, and the series may have further members that aren't given here. A pair of members is compared in the methods that have both. The methods disagree on it if two put it in opposite orders, each by more than any stated margin, and it's otherwise too close to tell if one is within that margin. Signs are counted likewise. A percentage is null where the mean size is within the margin. Agreement between methods doesn't show that they're right.", "quantities": [{"quantity": "the mean surface energy of its two faces, against free NH3 and H2O at 0 K, in J/m²", "methods_and_checks": ["Single points, in VASP unless another code is named, on r²SCAN+rVV10 structures that the learned potential PET-MAD searched, at 0 K with static nuclei. One-shot HSE06 is HSE06's energy and levels on r²SCAN+rVV10's orbitals, without self-consistency. It hasn't been checked against measurements. A search with twice the effort, from another seed, found a lower form, by over 0.02 J/m², in 3 of 34 films with an ending or moved ions that keep their phase. The largest gain was 0.09 J/m², or 8% of their mean surface energy. The records give the forms so found, but a film with no such start may have missed as much."], "members": [{"member": "antipolar orthorhombic (Pbca), (100)", "note": "The bare film that its change counts from is only metastable, 0.37 J/m² over one that has left the phase, in r²SCAN+rVV10.", "r²SCAN+rVV10": 5.544, "r²SCAN": 5.202, "PBEsol": 4.763, "LDA": 5.303, "one-shot HSE06": 4.734, "HSE06": 4.722}, {"member": "monoclinic (P2₁/c), (001)", "r²SCAN+rVV10": 5.41, "r²SCAN": 5.101, "PBEsol": 4.696, "LDA": 5.225, "one-shot HSE06": 4.653, "HSE06": 4.644}, {"member": "monoclinic (P2₁/c), (010)", "r²SCAN+rVV10": 5.625, "r²SCAN": 5.306, "PBEsol": 4.867, "LDA": 5.405, "one-shot HSE06": 4.842, "HSE06": 4.834}, {"member": "monoclinic (P2₁/c), (100)", "r²SCAN+rVV10": 5.26, "r²SCAN": 4.972, "PBEsol": 4.484, "LDA": 4.893, "one-shot HSE06": 4.53, "HSE06": 4.519}, {"member": "polar orthorhombic (Pca2₁), (001)", "note": "It has left its phase, as it was cut."}, {"member": "polar orthorhombic (Pca2₁), (010)", "note": "The bare film that its change counts from is only metastable, 0.44 J/m² over one that has left the phase, in r²SCAN+rVV10.", "r²SCAN+rVV10": 5.494, "r²SCAN": 5.16, "PBEsol": 4.723, "LDA": 5.26, "one-shot HSE06": 4.701, "HSE06": 4.69}, {"member": "polar orthorhombic (Pca2₁), (100)", "note": "The bare film that its change counts from is only metastable, 0.06 J/m² over one that has left the phase, in r²SCAN+rVV10.", "r²SCAN+rVV10": 5.464, "r²SCAN": 5.127, "PBEsol": 4.676, "LDA": 5.183, "one-shot HSE06": 4.63, "HSE06": 4.619}, {"member": "tetragonal (P4₂/nmc), (001)", "note": "It has left its phase, as it was cut, and its middle fits the polar orthorhombic (Pca2₁) crystal. The bare film that its change counts from is only metastable, 0.19 J/m² over one that has left the phase, in r²SCAN+rVV10."}, {"member": "tetragonal (P4₂/nmc), (110)", "note": "A film that we count as having left this phase is 0.35 J/m² lower in r²SCAN+rVV10. Any faces with which it leaves its phase are passed over, so its faces needn't be those that it has at other thicknesses.", "r²SCAN+rVV10": 5.311, "r²SCAN": 4.963, "PBEsol": 4.561, "LDA": 5.124, "one-shot HSE06": 4.502, "HSE06": 4.495}], "agreement": {"margin": 0.02, "all methods": {"on_each_member's_sign": {"agree": 7, "disagree": 0}, "on_each_pair's_order": {"agree": 19, "disagree": 2}}, "r²SCAN against r²SCAN+rVV10": {"on_each_member's_sign": {"agree": 7, "disagree": 0}, "on_each_pair's_order": {"agree": 20, "disagree": 0, "too_close_to_tell": 1}, "mean_difference": -0.325, "mean_absolute_difference_as_percent_of_the_mean_size": 6.0, "mean_absolute_difference_in_changes_between_members_as_percent_of_their_mean_size": 16.0}, "PBEsol against r²SCAN+rVV10": {"on_each_member's_sign": {"agree": 7, "disagree": 0}, "on_each_pair's_order": {"agree": 20, "disagree": 0, "too_close_to_tell": 1}, "mean_difference": -0.763, "mean_absolute_difference_as_percent_of_the_mean_size": 14.0, "mean_absolute_difference_in_changes_between_members_as_percent_of_their_mean_size": 18.4}, "LDA against r²SCAN+rVV10": {"on_each_member's_sign": {"agree": 7, "disagree": 0}, "on_each_pair's_order": {"agree": 20, "disagree": 1}, "mean_difference": -0.245, "mean_absolute_difference_as_percent_of_the_mean_size": 4.5, "mean_absolute_difference_in_changes_between_members_as_percent_of_their_mean_size": 45.9}, "one-shot HSE06 against r²SCAN+rVV10": {"on_each_member's_sign": {"agree": 7, "disagree": 0}, "on_each_pair's_order": {"agree": 19, "disagree": 2}, "mean_difference": -0.788, "mean_absolute_difference_as_percent_of_the_mean_size": 14.5, "mean_absolute_difference_in_changes_between_members_as_percent_of_their_mean_size": 27.0}, "HSE06 against r²SCAN+rVV10": {"on_each_member's_sign": {"agree": 7, "disagree": 0}, "on_each_pair's_order": {"agree": 19, "disagree": 2}, "mean_difference": -0.798, "mean_absolute_difference_as_percent_of_the_mean_size": 14.7, "mean_absolute_difference_in_changes_between_members_as_percent_of_their_mean_size": 27.3}}}, {"quantity": "the film's energy over the compound's usual crystal, against free NH3 and H2O at 0 K, in meV per cation", "methods_and_checks": ["Single points, in VASP unless another code is named, on r²SCAN+rVV10 structures that the learned potential PET-MAD searched, at 0 K with static nuclei. One-shot HSE06 is HSE06's energy and levels on r²SCAN+rVV10's orbitals, without self-consistency. It hasn't been checked against measurements. A search with twice the effort, from another seed, found a lower form, by over 0.02 J/m², in 3 of 34 films with an ending or moved ions that keep their phase. The largest gain was 0.09 J/m², or 8% of their mean surface energy. The records give the forms so found, but a film with no such start may have missed as much."], "members": [{"member": "antipolar orthorhombic (Pbca), (100)", "note": "The bare film that its change counts from is only metastable, 0.37 J/m² over one that has left the phase, in r²SCAN+rVV10.", "r²SCAN+rVV10": 1540.3, "r²SCAN": 1466.9, "PBEsol": 1345.1, "LDA": 1479.4, "one-shot HSE06": 1351.8, "HSE06": 1349.4}, {"member": "monoclinic (P2₁/c), (001)", "r²SCAN+rVV10": 1483.7, "r²SCAN": 1398.8, "PBEsol": 1287.9, "LDA": 1432.9, "one-shot HSE06": 1276.0, "HSE06": 1273.8}, {"member": "monoclinic (P2₁/c), (010)", "r²SCAN+rVV10": 1541.9, "r²SCAN": 1454.3, "PBEsol": 1334.2, "LDA": 1481.5, "one-shot HSE06": 1327.1, "HSE06": 1324.9}, {"member": "monoclinic (P2₁/c), (100)", "r²SCAN+rVV10": 1488.5, "r²SCAN": 1407.2, "PBEsol": 1268.8, "LDA": 1384.8, "one-shot HSE06": 1281.9, "HSE06": 1278.9}, {"member": "polar orthorhombic (Pca2₁), (001)", "note": "It has left its phase, as it was cut.", "r²SCAN+rVV10": 1531.5, "r²SCAN": 1451.5, "PBEsol": 1326.3, "LDA": 1454.8, "one-shot HSE06": 1326.8, "HSE06": 1324.1}, {"member": "polar orthorhombic (Pca2₁), (010)", "note": "The bare film that its change counts from is only metastable, 0.44 J/m² over one that has left the phase, in r²SCAN+rVV10.", "r²SCAN+rVV10": 1549.1, "r²SCAN": 1474.6, "PBEsol": 1353.1, "LDA": 1488.9, "one-shot HSE06": 1359.0, "HSE06": 1356.6}, {"member": "polar orthorhombic (Pca2₁), (100)", "note": "The bare film that its change counts from is only metastable, 0.06 J/m² over one that has left the phase, in r²SCAN+rVV10.", "r²SCAN+rVV10": 1480.7, "r²SCAN": 1409.2, "PBEsol": 1288.9, "LDA": 1410.6, "one-shot HSE06": 1288.8, "HSE06": 1286.3}, {"member": "tetragonal (P4₂/nmc), (001)", "note": "It has left its phase, as it was cut, and its middle fits the polar orthorhombic (Pca2₁) crystal. The bare film that its change counts from is only metastable, 0.19 J/m² over one that has left the phase, in r²SCAN+rVV10.", "r²SCAN+rVV10": 1477.5, "r²SCAN": 1404.8, "PBEsol": 1286.3, "LDA": 1412.2, "one-shot HSE06": 1286.2, "HSE06": 1283.7}, {"member": "tetragonal (P4₂/nmc), (110)", "note": "A film that we count as having left this phase is 0.35 J/m² lower in r²SCAN+rVV10. Any faces with which it leaves its phase are passed over, so its faces needn't be those that it has at other thicknesses.", "r²SCAN+rVV10": 1564.4, "r²SCAN": 1490.0, "PBEsol": 1368.5, "LDA": 1500.7, "one-shot HSE06": 1373.2, "HSE06": 1370.4}], "agreement": {"margin": 3.0, "all methods": {"on_each_member's_sign": {"agree": 9, "disagree": 0}, "on_each_pair's_order": {"agree": 28, "disagree": 5, "too_close_to_tell": 3}}, "r²SCAN against r²SCAN+rVV10": {"on_each_member's_sign": {"agree": 9, "disagree": 0}, "on_each_pair's_order": {"agree": 30, "disagree": 1, "too_close_to_tell": 5}, "mean_difference": -77.8, "mean_absolute_difference_as_percent_of_the_mean_size": 5.1, "mean_absolute_difference_in_changes_between_members_as_percent_of_their_mean_size": 17.0}, "PBEsol against r²SCAN+rVV10": {"on_each_member's_sign": {"agree": 9, "disagree": 0}, "on_each_pair's_order": {"agree": 29, "disagree": 3, "too_close_to_tell": 4}, "mean_difference": -200.0, "mean_absolute_difference_as_percent_of_the_mean_size": 13.2, "mean_absolute_difference_in_changes_between_members_as_percent_of_their_mean_size": 25.2}, "LDA against r²SCAN+rVV10": {"on_each_member's_sign": {"agree": 9, "disagree": 0}, "on_each_pair's_order": {"agree": 30, "disagree": 3, "too_close_to_tell": 3}, "mean_difference": -68.0, "mean_absolute_difference_as_percent_of_the_mean_size": 4.5, "mean_absolute_difference_in_changes_between_members_as_percent_of_their_mean_size": 39.5}, "one-shot HSE06 against r²SCAN+rVV10": {"on_each_member's_sign": {"agree": 9, "disagree": 0}, "on_each_pair's_order": {"agree": 29, "disagree": 3, "too_close_to_tell": 4}, "mean_difference": -199.0, "mean_absolute_difference_as_percent_of_the_mean_size": 13.1, "mean_absolute_difference_in_changes_between_members_as_percent_of_their_mean_size": 28.0}, "HSE06 against r²SCAN+rVV10": {"on_each_member's_sign": {"agree": 9, "disagree": 0}, "on_each_pair's_order": {"agree": 29, "disagree": 3, "too_close_to_tell": 4}, "mean_difference": -201.0, "mean_absolute_difference_as_percent_of_the_mean_size": 13.2, "mean_absolute_difference_in_changes_between_members_as_percent_of_their_mean_size": 28.0}}}, {"quantity": "the film's gap, in eV", "methods_and_checks": ["Single points, in VASP unless another code is named, on r²SCAN+rVV10 structures that the learned potential PET-MAD searched, at 0 K with static nuclei. One-shot HSE06 is HSE06's energy and levels on r²SCAN+rVV10's orbitals, without self-consistency. The crystals' ionisation energies in HSE06, one-shot or self-consistent, against 9 from photoemission on oxides and GaN: 7% off on average (our mark is 10%), and 3 are too large in size; the changes between them are 71% off (mark 50%), and 24 of 27 go the right way. This missed our marks. A search with twice the effort, from another seed, found a lower form, by over 0.02 J/m², in 3 of 34 films with an ending or moved ions that keep their phase. The largest gain was 0.09 J/m², or 8% of their mean surface energy. The records give the forms so found, but a film with no such start may have missed as much. One-shot gaps are wider than self-consistent ones by 10% in TiO2, 32% in CeO2, and within 5% of them in our other compounds that had both."], "members": [{"member": "antipolar orthorhombic (Pbca), (100)", "note": "The bare film that its change counts from is only metastable, 0.37 J/m² over one that has left the phase, in r²SCAN+rVV10.", "r²SCAN+rVV10": 3.33, "one-shot HSE06": 4.26, "HSE06": 4.2}, {"member": "monoclinic (P2₁/c), (001)", "r²SCAN+rVV10": 3.65, "one-shot HSE06": 4.72, "HSE06": 4.65}, {"member": "monoclinic (P2₁/c), (010)", "r²SCAN+rVV10": 2.84, "one-shot HSE06": 3.7, "HSE06": 3.66}, {"member": "monoclinic (P2₁/c), (100)", "r²SCAN+rVV10": 2.84, "one-shot HSE06": 3.71, "HSE06": 3.62}, {"member": "polar orthorhombic (Pca2₁), (001)", "note": "It has left its phase, as it was cut.", "r²SCAN+rVV10": 3.0, "one-shot HSE06": 3.91, "HSE06": 3.83}, {"member": "polar orthorhombic (Pca2₁), (010)", "note": "The bare film that its change counts from is only metastable, 0.44 J/m² over one that has left the phase, in r²SCAN+rVV10.", "r²SCAN+rVV10": 3.32, "one-shot HSE06": 4.24, "HSE06": 4.18}, {"member": "polar orthorhombic (Pca2₁), (100)", "note": "The bare film that its change counts from is only metastable, 0.06 J/m² over one that has left the phase, in r²SCAN+rVV10.", "r²SCAN+rVV10": 3.51, "one-shot HSE06": 4.53, "HSE06": 4.48}, {"member": "tetragonal (P4₂/nmc), (001)", "note": "It has left its phase, as it was cut, and its middle fits the polar orthorhombic (Pca2₁) crystal. The bare film that its change counts from is only metastable, 0.19 J/m² over one that has left the phase, in r²SCAN+rVV10.", "r²SCAN+rVV10": 3.59, "one-shot HSE06": 4.61, "HSE06": 4.56}, {"member": "tetragonal (P4₂/nmc), (110)", "note": "A film that we count as having left this phase is 0.35 J/m² lower in r²SCAN+rVV10. Any faces with which it leaves its phase are passed over, so its faces needn't be those that it has at other thicknesses.", "r²SCAN+rVV10": 3.33, "one-shot HSE06": 4.28, "HSE06": 4.22}], "agreement": {"margin": 0.05, "all methods": {"on_each_member's_sign": {"agree": 9, "disagree": 0}, "on_each_pair's_order": {"agree": 32, "disagree": 0, "too_close_to_tell": 4}}, "one-shot HSE06 against r²SCAN+rVV10": {"on_each_member's_sign": {"agree": 9, "disagree": 0}, "on_each_pair's_order": {"agree": 32, "disagree": 0, "too_close_to_tell": 4}, "mean_difference": 0.95, "mean_absolute_difference_as_percent_of_the_mean_size": 29.1, "mean_absolute_difference_in_changes_between_members_as_percent_of_their_mean_size": 23.6}, "HSE06 against r²SCAN+rVV10": {"on_each_member's_sign": {"agree": 9, "disagree": 0}, "on_each_pair's_order": {"agree": 32, "disagree": 0, "too_close_to_tell": 4}, "mean_difference": 0.888, "mean_absolute_difference_as_percent_of_the_mean_size": 27.2, "mean_absolute_difference_in_changes_between_members_as_percent_of_their_mean_size": 25.2}}}, {"quantity": "the crystal's ionisation energy through the film's faces, as their mean, in eV", "methods_and_checks": ["Single points, in VASP unless another code is named, on r²SCAN+rVV10 structures that the learned potential PET-MAD searched, at 0 K with static nuclei. One-shot HSE06 is HSE06's energy and levels on r²SCAN+rVV10's orbitals, without self-consistency. The crystals' ionisation energies in HSE06, one-shot or self-consistent, against 9 from photoemission on oxides and GaN: 7% off on average (our mark is 10%), and 3 are too large in size; the changes between them are 71% off (mark 50%), and 24 of 27 go the right way. This missed our marks. A search with twice the effort, from another seed, found a lower form, by over 0.02 J/m², in 3 of 34 films with an ending or moved ions that keep their phase. The largest gain was 0.09 J/m², or 8% of their mean surface energy. The records give the forms so found, but a film with no such start may have missed as much. One-shot gaps are wider than self-consistent ones by 10% in TiO2, 32% in CeO2, and within 5% of them in our other compounds that had both."], "members": [{"member": "antipolar orthorhombic (Pbca), (100)", "note": "The bare film that its change counts from is only metastable, 0.37 J/m² over one that has left the phase, in r²SCAN+rVV10.", "r²SCAN+rVV10": 7.68, "one-shot HSE06": 8.44, "HSE06": 8.41}, {"member": "monoclinic (P2₁/c), (001)", "r²SCAN+rVV10": 8.09, "one-shot HSE06": 8.83, "HSE06": 8.81}, {"member": "monoclinic (P2₁/c), (010)", "r²SCAN+rVV10": 8.27, "one-shot HSE06": 9.0, "HSE06": 9.02}, {"member": "monoclinic (P2₁/c), (100)", "r²SCAN+rVV10": 5.96, "one-shot HSE06": 6.7, "HSE06": 6.55}, {"member": "polar orthorhombic (Pca2₁), (001)", "note": "It has left its phase, as it was cut."}, {"member": "polar orthorhombic (Pca2₁), (010)", "note": "The bare film that its change counts from is only metastable, 0.44 J/m² over one that has left the phase, in r²SCAN+rVV10.", "r²SCAN+rVV10": 7.56, "one-shot HSE06": 8.32, "HSE06": 8.29}, {"member": "polar orthorhombic (Pca2₁), (100)", "note": "The bare film that its change counts from is only metastable, 0.06 J/m² over one that has left the phase, in r²SCAN+rVV10.", "r²SCAN+rVV10": 8.24, "one-shot HSE06": 9.0, "HSE06": 8.99}, {"member": "tetragonal (P4₂/nmc), (001)", "note": "It has left its phase, as it was cut, and its middle fits the polar orthorhombic (Pca2₁) crystal. The bare film that its change counts from is only metastable, 0.19 J/m² over one that has left the phase, in r²SCAN+rVV10."}, {"member": "tetragonal (P4₂/nmc), (110)", "note": "A film that we count as having left this phase is 0.35 J/m² lower in r²SCAN+rVV10. Any faces with which it leaves its phase are passed over, so its faces needn't be those that it has at other thicknesses.", "r²SCAN+rVV10": 8.5, "one-shot HSE06": 9.21, "HSE06": 9.24}], "agreement": {"margin": 0.05, "all methods": {"on_each_member's_sign": {"agree": 7, "disagree": 0}, "on_each_pair's_order": {"agree": 20, "disagree": 0, "too_close_to_tell": 1}}, "one-shot HSE06 against r²SCAN+rVV10": {"on_each_member's_sign": {"agree": 7, "disagree": 0}, "on_each_pair's_order": {"agree": 20, "disagree": 0, "too_close_to_tell": 1}, "mean_difference": 0.743, "mean_absolute_difference_as_percent_of_the_mean_size": 9.6, "mean_absolute_difference_in_changes_between_members_as_percent_of_their_mean_size": 2.4}, "HSE06 against r²SCAN+rVV10": {"on_each_member's_sign": {"agree": 7, "disagree": 0}, "on_each_pair's_order": {"agree": 20, "disagree": 0, "too_close_to_tell": 1}, "mean_difference": 0.716, "mean_absolute_difference_as_percent_of_the_mean_size": 9.2, "mean_absolute_difference_in_changes_between_members_as_percent_of_their_mean_size": 5.7}}}, {"quantity": "the energy of the change from the bare film, against free NH3 and H2O at 0 K, in eV for each (3 O replaced by 2 N)", "methods_and_checks": ["Single points, in VASP unless another code is named, on r²SCAN+rVV10 structures that the learned potential PET-MAD searched, at 0 K with static nuclei. One-shot HSE06 is HSE06's energy and levels on r²SCAN+rVV10's orbitals, without self-consistency. It hasn't been checked against measurements. A search with twice the effort, from another seed, found a lower form, by over 0.02 J/m², in 3 of 34 films with an ending or moved ions that keep their phase. The largest gain was 0.09 J/m², or 8% of their mean surface energy. The records give the forms so found, but a film with no such start may have missed as much."], "members": [{"member": "antipolar orthorhombic (Pbca), (100)", "note": "The bare film that its change counts from is only metastable, 0.37 J/m² over one that has left the phase, in r²SCAN+rVV10.", "r²SCAN+rVV10": 5.207, "r²SCAN": 5.07, "PBEsol": 4.619, "LDA": 5.145, "one-shot HSE06": 4.556, "HSE06": 4.548}, {"member": "monoclinic (P2₁/c), (001)", "r²SCAN+rVV10": 5.557, "r²SCAN": 5.485, "PBEsol": 4.931, "LDA": 5.326, "one-shot HSE06": 4.996, "HSE06": 4.99}, {"member": "monoclinic (P2₁/c), (010)", "r²SCAN+rVV10": 6.298, "r²SCAN": 6.155, "PBEsol": 5.574, "LDA": 6.039, "one-shot HSE06": 5.607, "HSE06": 5.596}, {"member": "monoclinic (P2₁/c), (100)", "r²SCAN+rVV10": 5.192, "r²SCAN": 5.107, "PBEsol": 4.531, "LDA": 4.854, "one-shot HSE06": 4.591, "HSE06": 4.581}, {"member": "polar orthorhombic (Pca2₁), (010)", "note": "The bare film that its change counts from is only metastable, 0.44 J/m² over one that has left the phase, in r²SCAN+rVV10.", "r²SCAN+rVV10": 5.198, "r²SCAN": 5.06, "PBEsol": 4.612, "LDA": 5.141, "one-shot HSE06": 4.546, "HSE06": 4.537}, {"member": "polar orthorhombic (Pca2₁), (100)", "note": "The bare film that its change counts from is only metastable, 0.06 J/m² over one that has left the phase, in r²SCAN+rVV10.", "r²SCAN+rVV10": 5.483, "r²SCAN": 5.402, "PBEsol": 4.798, "LDA": 5.157, "one-shot HSE06": 4.887, "HSE06": 4.879}, {"member": "tetragonal (P4₂/nmc), (001)", "note": "It has left its phase, as it was cut, and its middle fits the polar orthorhombic (Pca2₁) crystal. The bare film that its change counts from is only metastable, 0.19 J/m² over one that has left the phase, in r²SCAN+rVV10.", "r²SCAN+rVV10": 5.283, "r²SCAN": 5.186, "PBEsol": 4.618, "LDA": 5.012, "one-shot HSE06": 4.669, "HSE06": 4.665}, {"member": "tetragonal (P4₂/nmc), (110)", "note": "A film that we count as having left this phase is 0.35 J/m² lower in r²SCAN+rVV10. Any faces with which it leaves its phase are passed over, so its faces needn't be those that it has at other thicknesses.", "r²SCAN+rVV10": 4.91, "r²SCAN": 4.809, "PBEsol": 4.279, "LDA": 4.659, "one-shot HSE06": 4.278, "HSE06": 4.272}], "agreement": {"margin": 0.03, "all methods": {"on_each_member's_sign": {"agree": 8, "disagree": 0}, "on_each_pair's_order": {"agree": 21, "disagree": 4, "too_close_to_tell": 3}}, "r²SCAN against r²SCAN+rVV10": {"on_each_member's_sign": {"agree": 8, "disagree": 0}, "on_each_pair's_order": {"agree": 25, "disagree": 0, "too_close_to_tell": 3}, "mean_difference": -0.107, "mean_absolute_difference_as_percent_of_the_mean_size": 2.0, "mean_absolute_difference_in_changes_between_members_as_percent_of_their_mean_size": 7.6}, "PBEsol against r²SCAN+rVV10": {"on_each_member's_sign": {"agree": 8, "disagree": 0}, "on_each_pair's_order": {"agree": 23, "disagree": 0, "too_close_to_tell": 5}, "mean_difference": -0.646, "mean_absolute_difference_as_percent_of_the_mean_size": 12.0, "mean_absolute_difference_in_changes_between_members_as_percent_of_their_mean_size": 12.8}, "LDA against r²SCAN+rVV10": {"on_each_member's_sign": {"agree": 8, "disagree": 0}, "on_each_pair's_order": {"agree": 21, "disagree": 2, "too_close_to_tell": 5}, "mean_difference": -0.224, "mean_absolute_difference_as_percent_of_the_mean_size": 4.2, "mean_absolute_difference_in_changes_between_members_as_percent_of_their_mean_size": 27.4}, "one-shot HSE06 against r²SCAN+rVV10": {"on_each_member's_sign": {"agree": 8, "disagree": 0}, "on_each_pair's_order": {"agree": 25, "disagree": 0, "too_close_to_tell": 3}, "mean_difference": -0.625, "mean_absolute_difference_as_percent_of_the_mean_size": 11.6, "mean_absolute_difference_in_changes_between_members_as_percent_of_their_mean_size": 10.9}, "HSE06 against r²SCAN+rVV10": {"on_each_member's_sign": {"agree": 8, "disagree": 0}, "on_each_pair's_order": {"agree": 25, "disagree": 0, "too_close_to_tell": 3}, "mean_difference": -0.633, "mean_absolute_difference_as_percent_of_the_mean_size": 11.7, "mean_absolute_difference_in_changes_between_members_as_percent_of_their_mean_size": 11.2}}}, {"quantity": "the mean surface stress, in N/m", "methods_and_checks": ["Single points, in VASP unless another code is named, on r²SCAN+rVV10 structures that the learned potential PET-MAD searched, at 0 K with static nuclei. One-shot HSE06 is HSE06's energy and levels on r²SCAN+rVV10's orbitals, without self-consistency. It hasn't been checked against measurements. A search with twice the effort, from another seed, found a lower form, by over 0.02 J/m², in 3 of 34 films with an ending or moved ions that keep their phase. The largest gain was 0.09 J/m², or 8% of their mean surface energy. The records give the forms so found, but a film with no such start may have missed as much."], "members": [{"member": "antipolar orthorhombic (Pbca), (100)", "note": "The bare film that its change counts from is only metastable, 0.37 J/m² over one that has left the phase, in r²SCAN+rVV10.", "r²SCAN+rVV10": 0.24}, {"member": "monoclinic (P2₁/c), (001)", "r²SCAN+rVV10": 2.42}, {"member": "monoclinic (P2₁/c), (010)", "r²SCAN+rVV10": 0.3}, {"member": "monoclinic (P2₁/c), (100)", "r²SCAN+rVV10": -3.19}, {"member": "polar orthorhombic (Pca2₁), (001)", "note": "It has left its phase, as it was cut."}, {"member": "polar orthorhombic (Pca2₁), (010)", "note": "The bare film that its change counts from is only metastable, 0.44 J/m² over one that has left the phase, in r²SCAN+rVV10.", "r²SCAN+rVV10": 0.49}, {"member": "polar orthorhombic (Pca2₁), (100)", "note": "The bare film that its change counts from is only metastable, 0.06 J/m² over one that has left the phase, in r²SCAN+rVV10.", "r²SCAN+rVV10": -2.2}, {"member": "tetragonal (P4₂/nmc), (001)", "note": "It has left its phase, as it was cut, and its middle fits the polar orthorhombic (Pca2₁) crystal. The bare film that its change counts from is only metastable, 0.19 J/m² over one that has left the phase, in r²SCAN+rVV10."}, {"member": "tetragonal (P4₂/nmc), (110)", "note": "A film that we count as having left this phase is 0.35 J/m² lower in r²SCAN+rVV10. Any faces with which it leaves its phase are passed over, so its faces needn't be those that it has at other thicknesses.", "r²SCAN+rVV10": 1.17}]}, {"quantity": "the polar shift in the film's middle, as a percentage of the crystal's", "methods_and_checks": ["Single points, in VASP unless another code is named, on r²SCAN+rVV10 structures that the learned potential PET-MAD searched, at 0 K with static nuclei. One-shot HSE06 is HSE06's energy and levels on r²SCAN+rVV10's orbitals, without self-consistency. It hasn't been checked against measurements. A search with twice the effort, from another seed, found a lower form, by over 0.02 J/m², in 3 of 34 films with an ending or moved ions that keep their phase. The largest gain was 0.09 J/m², or 8% of their mean surface energy. The records give the forms so found, but a film with no such start may have missed as much."], "members": [{"member": "polar orthorhombic (Pca2₁), (001)", "note": "It has left its phase, as it was cut."}, {"member": "polar orthorhombic (Pca2₁), (010)", "note": "The bare film that its change counts from is only metastable, 0.44 J/m² over one that has left the phase, in r²SCAN+rVV10.", "r²SCAN+rVV10": 103.0}, {"member": "polar orthorhombic (Pca2₁), (100)", "note": "The bare film that its change counts from is only metastable, 0.06 J/m² over one that has left the phase, in r²SCAN+rVV10.", "r²SCAN+rVV10": 96.0}]}]}